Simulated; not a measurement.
{"formula": "Cu2(HF)2(HF2)F2", "space_group": "C2/c", "property": "Bader charges", "method": {"name": "r²SCAN+U (U = 3 eV on Cu), with Bader's analysis of the density", "program": "our DFT code", "known_error": "In our tests on over 100 crystals, our DFT code's and VASP's mean charges of an element differed by 0.01 e in the median, and by about 0.3 e at most, in perchlorates, where our DFT code's match a calculation with all the electrons."}, "notes": ["A Bader charge is not an oxidation state: in a salt it's usually smaller, and in an alloy it also counts how the atoms share the space.", "Our own script averages the atoms' charges, and gives any maximum of the density on a bond between two like atoms of a non-metal or metalloid to those atoms.", "The remaining notes are on the crystal's structure and ground state.", "In our tests on five chlorides and bromides, the gap in r²SCAN with a U was up to 1.5 eV too narrow. We have tested no fluoride, whose gap may be several eV too narrow.", "r²SCAN+U can choose the wrong magnetic order, or give one to a crystal that really has none."], "caution": "The crystal's structure or ground state is in some doubt; see the notes after the results.", "structure": {"cell": {"a": 9.904, "b": 5.72, "c": 10.063, "beta": 116.7}, "sites": [["Cu", "8f", 0.0772, 0.2465, 0.0031], ["H", "4e", 0, 0.478, 0.25], ["H", "8f", 0.1679, 0.0796, 0.7599], ["F", "8f", 0.0035, 0.4796, 0.3643], ["F", "8f", 0.1102, 0.0479, 0.6233], ["F", "8f", 0.2113, 0.1116, 0.8747]], "relaxed_in": "r²SCAN+U (U = 3 eV on Cu)", "starting_structure": "a calculated one from the Alexandria database"}, "values": {"mean_charges_e": {"Cu": 1.16, "H": 0.75, "F": -0.76}, "mean_basin_volumes_Å3": {"Cu": 11.0, "H": 0.9, "F": 15.9}}, "ground_state": {"method": "r²SCAN+U", "program": "our DFT code", "energy_above_hull_meV_per_atom": 66, "magnetic_order": "ferromagnetic", "kind_of_order_is_decided_in_this_method": false}, "notes_on_the_results": {"notes": ["The basins leave out 6% of the cell, where the density is under 0.001 electrons per bohr³.", "The remaining notes are on the crystal's structure and ground state.", "The lowest calculated mixture of competing phases rests on the fitted energy of Cu, with which that metal's compounds are usually off by 0.1 eV for each of its atoms, and seldom by over 0.3. Alloys and other metal-rich compounds of Cu are left out in r²SCAN+U, and one of them might lower the mixture.", "The magnetic order is undecided, since the lowest states are too close to rank with confidence."]}, "run_times": {"this_property": ["Our DFT code, r²SCAN+U single point with Bader charges (22 atoms, 192 k-points, spin-polarised): 43 s on 16 vCPUs (Intel Xeon)."]}}